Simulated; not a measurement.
{"material": "amorphous SiO₂/largely crystalline HfO₂ with an oxide layer of 75% Mg and 25% Zr", "family": "dipole layers between amorphous silica and largely crystalline hafnia", "design": {"dopant": "Zr", "codopant": "Mg", "share": 75}, "added_cations_1e14_per_cm2": {"Mg": 5.44, "Zr": 1.81}, "method": "Learned potentials made this structure. NEP89 quenched the two films, and PET-MAD relaxed them, and then, with every mass set to 25 u, melted the middle of the stack at 5000 K, held it at 3200 K for 4.5 ps, cooled it to 1400 K in 9 ps and then to 100 K, and relaxed it. r²SCAN at 500 eV (PAW, Γ point, dipole correction) then relaxed it for up to 12 steps, towards 0.12 eV/Å. Atoms tagged 0 stayed where the potentials put them, and those tagged 2 moved as one body. The undoped stacks' and crystalline oxides' values were calculated beforehand in the DFT code, with the same PAW files. A threshold shift is the vacuum step of a blank, which is the same stack with a layer of HfO₂, less this stack's.", "check_against_measurements": "This method missed its check: for six elements, differences between mean shifts were 0.32 V off, where 0.25 was allowed and predicting no change gives 0.44. That supports a large change's direction, and not its size. The other quantities are unchecked. No measured shift was compared for Zr.", "limits": "There is no silicon channel, gate metal or fixed charge, and the layer was put at the interface by hand. The potentials have no explicit long-range electrostatics. PET-MAD's energies favour large dipoles more than r²SCAN's do, so it probably exaggerates differences between layers. The slab's free faces can set its gap. The melt's height is fixed by an assumed volume for each oxide, which the added thickness mostly repeats.", "note": "This is one small glass. Its step scatters from glass to glass by 0.6 to 1.2 V, depending on the layer, so only the mean of many is a prediction. A state's shares are as the DFT code divides it among the atoms, and another division would give other shares.", "zero_of_the_shifts": "The blank only adds HfO₂ to HfO₂, which should shift nothing, yet its vacuum step lies 0.26 ± 0.05 V from that of the stack with no layer, for an unknown cause. So the zero of these shifts is unsure by about that much, and those from the blank were mostly more negative than the measured ones. This layer's mean shift is negative from the blank and positive from the stack with no layer, so the calculation doesn't show which way it moves a threshold.", "threshold_shift_of_all_cells_V": {"mean": -0.155, "standard_error": 0.074, "cells": 128, "mean_from_the_stack_with_no_layer": 0.11}, "r2SCAN": {"vacuum_step_hafnia_less_silica_eV": -0.637, "slab_gap_eV": 4.031, "highest_filled_state_shares": {"Si": 0.0, "O": 0.95, "Hf": 0.05, "Zr": 0.0, "Mg": 0.0}, "lowest_empty_state_shares": {"Si": 0.02, "O": 0.34, "Hf": 0.04, "Zr": 0.59, "Mg": 0.01}, "threshold_shift_V": -0.768, "largest_force_left_eV_per_angstrom": 0.068, "dopants": {"Mg": {"effective_coordination_number": 4.26, "oxygen_bond_angstrom": 2.001, "share_of_its_oxygens_on_Si": 0.45, "share_of_its_oxygens_on_Hf": 0.73}, "Zr": {"effective_coordination_number": 4.78, "oxygen_bond_angstrom": 2.052, "share_of_its_oxygens_on_Si": 0.67, "share_of_its_oxygens_on_Hf": 0.33}}, "Si_O_Si_bridges": 40, "oxygens_on_one_Si": 16, "O_O_bonds": 0}, "structure_from_the_learned_potentials": {"cell_angstrom": [10.5, 10.5, 28.0], "elements": "Si O Si O O Si Si O Si O O O O Si O Si O O O O Si O Si O O Si Si Si O O O O Si O O Si O O O Si O O O Si O Si O O O O O O O Si Si O O O O O O O Si Si Si O Si O O Si O O O Hf O O O Hf Hf O Hf O O O O O O O O O O Hf O O O Hf O O O Hf O O O O O Hf O O O Hf O Hf O Hf Hf O Hf O O O O O Hf Hf O Hf Hf O O O Hf O Hf Hf O O Hf O O O Hf O Hf Hf O Zr O Mg Mg Mg O O Mg O O O Mg Zr O O Mg O", "tags": "000011000110111111111010000111101010110101001101010011001110000000001100122111212212122122211111112122112221221221221211122211112212211221222111111111111111111111", "positions_angstrom": [[4.75, 7.036, 8.602], [2.42, 5.132, 5.856], [0.911, 1.338, 6.121], [9.968, 1.146, 5.352], [8.307, 0.574, 11.867], [7.215, 5.575, 9.262], [4.015, 5.354, 6.234], [6.361, 6.863, 8.812], [9.177, 10.267, 5.785], [10.235, 7.425, 9.845], [5.618, 0.705, 11.835], [8.077, 5.046, 7.954], [4.671, 10.478, 14.868], [4.228, 0.534, 10.961], [6.076, 4.564, 9.885], [1.07, 5.738, 15.572], [3.354, 4.658, 10.07], [2.428, 2.101, 17.116], [4.537, 0.72, 9.376], [1.954, 8.812, 9.625], [1.983, 4.813, 9.254], [4.184, 5.686, 7.842], [3.024, 8.274, 10.733], [8.884, 2.545, 8.066], [4.571, 6.675, 5.445], [6.017, 2.934, 6.208], [1.333, 4.062, 6.449], [7.022, 1.423, 11.386], [2.39, 7.577, 12.044], [9.584, 7.562, 12.443], [3.983, 9.423, 11.377], [9.097, 10.41, 7.425], [0.413, 3.901, 11.726], [2.568, 8.235, 5.465], [2.912, 1.182, 11.499], [8.727, 3.839, 7.093], [0.276, 10.313, 12.2], [7.0, 1.356, 9.738], [7.56, 3.459, 6.004], [9.545, 6.642, 11.104], [10.188, 4.301, 6.456], [10.02, 1.907, 14.843], [1.618, 2.688, 5.615], [0.97, 7.788, 8.817], [1.732, 6.344, 8.815], [9.848, 0.888, 11.455], [4.386, 8.223, 7.541], [1.601, 3.902, 12.838], [6.209, 0.022, 7.46], [9.896, 0.725, 9.833], [0.701, 8.116, 7.283], [10.209, 9.089, 5.264], [0.838, 4.237, 10.217], [5.74, 1.1, 15.325], [6.171, 10.5, 5.83], [0.667, 1.459, 7.72], [8.149, 6.087, 10.486], [2.199, 9.684, 14.369], [4.074, 7.286, 10.012], [5.818, 1.536, 5.369], [7.659, 10.104, 5.255], [1.819, 3.884, 7.971], [4.148, 8.184, 5.919], [5.887, 1.155, 8.57], [1.2, 8.951, 5.979], [4.926, 4.071, 5.816], [9.696, 1.158, 8.311], [5.078, 9.391, 5.329], [9.968, 5.236, 11.99], [4.748, 4.548, 10.842], [1.77, 10.483, 5.99], [5.759, 2.565, 7.779], [4.142, 7.01, 17.449], [4.137, 2.626, 22.321], [0.137, 9.63, 20.733], [6.686, 4.417, 19.149], [9.154, 5.282, 17.908], [5.636, 9.553, 18.438], [6.803, 7.876, 21.218], [9.21, 10.456, 17.416], [4.14, 6.125, 22.32], [2.994, 0.877, 22.743], [1.416, 9.659, 16.963], [5.436, 7.875, 22.69], [2.764, 2.05, 14.671], [0.139, 6.128, 20.732], [5.387, 9.629, 20.734], [10.181, 4.99, 15.151], [0.184, 4.376, 22.687], [7.913, 2.626, 20.929], [7.915, 6.127, 20.927], [3.78, 3.364, 15.944], [6.56, 8.923, 16.742], [7.596, 4.838, 14.198], [4.534, 4.03, 17.76], [5.41, 5.981, 18.545], [9.754, 9.232, 14.871], [1.255, 0.793, 19.176], [8.243, 4.377, 22.74], [0.122, 6.254, 18.636], [5.384, 2.628, 20.734], [2.995, 7.878, 22.742], [5.011, 1.631, 16.734], [1.388, 7.957, 19.125], [0.134, 2.626, 20.73], [9.389, 2.626, 22.317], [2.993, 4.377, 22.745], [1.169, 6.616, 16.909], [5.435, 4.376, 22.69], [9.391, 9.626, 22.321], [6.491, 0.83, 18.977], [9.388, 6.126, 22.318], [0.187, 0.878, 22.69], [8.108, 5.06, 16.288], [1.552, 4.377, 21.217], [2.665, 9.628, 20.93], [2.83, 0.303, 16.048], [5.387, 6.126, 20.733], [9.988, 2.67, 17.559], [9.488, 8.002, 18.066], [1.354, 4.572, 19.078], [8.245, 0.879, 22.745], [4.139, 9.627, 22.319], [6.802, 0.877, 21.219], [6.333, 7.784, 19.127], [0.214, 9.646, 18.549], [8.551, 8.688, 16.384], [6.42, 5.937, 16.808], [2.662, 2.628, 20.932], [2.666, 6.126, 20.93], [6.036, 2.737, 18.319], [5.435, 0.878, 22.692], [1.552, 0.876, 21.215], [0.54, 8.889, 13.514], [4.342, 4.763, 14.488], [7.914, 9.627, 20.937], [1.554, 7.877, 21.216], [3.898, 9.728, 17.531], [8.245, 7.874, 22.744], [0.186, 7.878, 22.689], [6.801, 4.377, 21.216], [1.522, 6.712, 14.33], [8.865, 1.609, 16.277], [1.094, 2.666, 18.502], [10.206, 2.456, 11.787], [6.081, 3.993, 13.294], [5.468, 2.512, 14.524], [3.06, 2.532, 12.764], [0.937, 3.116, 14.667], [3.926, 9.398, 13.456], [7.181, 2.874, 12.063], [7.397, 3.086, 16.823], [2.56, 8.068, 17.525], [8.465, 6.947, 15.461], [4.954, 5.658, 12.058], [2.056, 4.459, 15.75], [5.421, 7.447, 15.959], [3.416, 6.245, 13.435], [4.625, 3.264, 11.801], [4.454, 7.636, 14.234], [9.138, 6.048, 13.773], [7.263, 0.67, 15.369]]}, "structure_after_r2SCAN": {"cell_angstrom": [10.5, 10.5, 28.0], "elements": "Si O Si O O Si Si O Si O O O O Si O Si O O O O Si O Si O O Si Si Si O O O O Si O O Si O O O Si O O O Si O Si O O O O O O O Si Si O O O O O O O Si Si Si O Si O O Si O O O Hf O O O Hf Hf O Hf O O O O O O O O O O Hf O O O Hf O O O Hf O O O O O Hf O O O Hf O Hf O Hf Hf O Hf O O O O O Hf Hf O Hf Hf O O O Hf O Hf Hf O O Hf O O O Hf O Hf Hf O Zr O Mg Mg Mg O O Mg O O O Mg Zr O O Mg O", "tags": "000011000110111111111010000111101010110101001101010011001110000000001100122111212212122122211111112122112221221221221211122211112212211221222111111111111111111111", "positions_angstrom": [[4.75, 7.036, 8.602], [2.42, 5.132, 5.856], [0.911, 1.338, 6.121], [9.968, 1.146, 5.352], [8.271, 0.59, 11.876], [7.205, 5.569, 9.255], [4.015, 5.354, 6.234], [6.361, 6.863, 8.812], [9.177, 10.267, 5.785], [10.233, 7.427, 9.834], [5.579, 0.728, 11.816], [8.077, 5.046, 7.954], [4.6, 10.541, 14.835], [4.191, 0.568, 10.935], [6.051, 4.57, 9.87], [0.984, 5.825, 15.519], [3.324, 4.678, 10.062], [2.364, 2.195, 17.084], [4.521, 0.734, 9.353], [1.952, 8.837, 9.583], [1.959, 4.826, 9.245], [4.184, 5.686, 7.842], [3.006, 8.301, 10.701], [8.884, 2.545, 8.066], [4.571, 6.675, 5.445], [6.017, 2.934, 6.208], [1.333, 4.062, 6.449], [6.991, 1.443, 11.386], [2.338, 7.585, 11.977], [9.538, 7.609, 12.41], [3.94, 9.458, 11.354], [9.097, 10.41, 7.425], [0.355, 3.933, 11.7], [2.568, 8.235, 5.465], [2.874, 1.221, 11.46], [8.727, 3.839, 7.093], [0.264, 10.358, 12.176], [6.989, 1.365, 9.74], [7.56, 3.459, 6.004], [9.521, 6.664, 11.09], [10.188, 4.301, 6.456], [9.907, 1.986, 14.697], [1.618, 2.688, 5.615], [0.97, 7.788, 8.817], [1.738, 6.354, 8.796], [9.806, 0.915, 11.448], [4.386, 8.223, 7.541], [1.541, 3.93, 12.805], [6.209, 0.022, 7.46], [9.861, 0.718, 9.83], [0.701, 8.116, 7.283], [10.209, 9.089, 5.264], [0.789, 4.29, 10.196], [5.663, 1.166, 15.284], [6.171, 10.5, 5.83], [0.667, 1.459, 7.72], [8.137, 6.093, 10.467], [2.16, 9.707, 14.337], [4.073, 7.314, 10.005], [5.818, 1.536, 5.369], [7.659, 10.104, 5.255], [1.819, 3.884, 7.971], [4.148, 8.184, 5.919], [5.887, 1.155, 8.57], [1.2, 8.951, 5.979], [4.926, 4.071, 5.816], [9.696, 1.158, 8.311], [5.078, 9.391, 5.329], [9.927, 5.27, 11.985], [4.719, 4.559, 10.823], [1.77, 10.483, 5.99], [5.759, 2.565, 7.779], [3.997, 7.093, 17.34], [3.969, 2.781, 22.25], [-0.032, 9.784, 20.662], [6.546, 4.564, 19.078], [9.007, 5.424, 17.884], [5.526, 9.699, 18.383], [6.634, 8.031, 21.148], [9.115, 10.609, 17.317], [3.971, 6.279, 22.249], [2.825, 1.031, 22.672], [1.308, 9.797, 16.907], [5.268, 8.029, 22.62], [2.668, 2.111, 14.64], [-0.03, 6.283, 20.662], [5.219, 9.783, 20.664], [10.08, 5.106, 15.116], [0.016, 4.53, 22.617], [7.744, 2.781, 20.859], [7.747, 6.281, 20.857], [3.698, 3.442, 15.896], [6.46, 9.062, 16.695], [7.514, 4.91, 14.162], [4.424, 4.128, 17.69], [5.253, 6.103, 18.476], [9.725, 9.287, 14.818], [1.08, 0.957, 19.101], [8.075, 4.531, 22.67], [-0.012, 6.396, 18.572], [5.216, 2.782, 20.663], [2.827, 8.032, 22.671], [4.937, 1.704, 16.69], [1.252, 8.106, 19.052], [-0.035, 2.78, 20.659], [9.22, 2.78, 22.247], [2.824, 4.532, 22.675], [1.044, 6.728, 16.841], [5.266, 4.53, 22.619], [9.223, 9.78, 22.25], [6.385, 0.971, 18.93], [9.22, 6.28, 22.247], [0.018, 1.032, 22.619], [7.991, 5.184, 16.26], [1.384, 4.531, 21.146], [2.497, 9.782, 20.86], [2.745, 0.389, 16.005], [5.219, 6.28, 20.662], [9.973, 2.874, 17.334], [9.365, 8.148, 17.976], [1.215, 4.723, 19.007], [8.077, 1.033, 22.674], [3.971, 9.781, 22.249], [6.634, 1.031, 21.149], [6.162, 7.919, 19.055], [0.091, 9.796, 18.481], [8.447, 8.822, 16.303], [6.304, 6.058, 16.762], [2.494, 2.782, 20.861], [2.498, 6.28, 20.86], [5.946, 2.868, 18.26], [5.267, 1.033, 22.621], [1.383, 1.03, 21.145], [0.508, 8.922, 13.484], [4.265, 4.813, 14.434], [7.746, 9.781, 20.866], [1.385, 8.031, 21.146], [3.792, 9.81, 17.478], [8.076, 8.028, 22.674], [0.018, 8.032, 22.618], [6.633, 4.531, 21.146], [1.469, 6.779, 14.271], [8.786, 1.742, 16.166], [0.998, 2.822, 18.411], [10.136, 2.496, 11.728], [6.03, 4.031, 13.268], [5.376, 2.566, 14.477], [3.002, 2.563, 12.739], [0.849, 3.185, 14.647], [3.89, 9.46, 13.43], [7.139, 2.902, 12.048], [7.309, 3.202, 16.76], [2.431, 8.178, 17.45], [8.314, 7.07, 15.403], [4.926, 5.677, 12.025], [1.966, 4.544, 15.71], [5.334, 7.582, 15.909], [3.362, 6.294, 13.392], [4.585, 3.276, 11.775], [4.41, 7.69, 14.158], [9.027, 6.144, 13.748], [7.191, 0.75, 15.297]]}, "run_times": ["melt and quench of 2 cells with the learned potential PET-MAD, 64 runs (162 atoms): 2,016 to 4,498 s each on 4 vCPUs (AMD EPYC, Intel Xeon).", "r²SCAN relaxation, 128 runs (162 atoms): 100 to 1,011 s each on 16 vCPUs (AMD EPYC, Intel Xeon).", "HSE06 single point, 4 runs (162 atoms): 415 to 846 s each on 16 vCPUs (AMD EPYC, Intel Xeon)."]}